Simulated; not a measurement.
{"formula": "C26H20B2Cl2N4O4", "space_group": "P-1", "property": "band gap", "method": {"name": "HSE06, without phonons or spin–orbit coupling, but for the values that name the coupling", "program": "dft", "known_error": ""}, "notes": ["Coordinates of k are in the reciprocal axes of the conventional cell."], "structure": {"cell": {"a": 6.608, "b": 9.403, "c": 10.296, "alpha": 111.38, "beta": 92.48, "gamma": 98.26}, "sites": [["C", "2i", 0.0163, 0.1978, 0.1339], ["C", "2i", 0.0407, 0.7252, 0.734], ["C", "2i", 0.0794, 0.0272, 0.5579], ["C", "2i", 0.0875, 0.7752, 0.3229], ["C", "2i", 0.1025, 0.6412, 0.204], ["C", "2i", 0.1263, 0.8399, 0.9816], ["C", "2i", 0.2344, 0.6853, 0.7147], ["C", "2i", 0.2492, 0.8316, 0.4387], ["C", "2i", 0.2701, 0.5703, 0.1981], ["C", "2i", 0.3237, 0.8026, 0.9678], ["C", "2i", 0.3737, 0.7247, 0.8323], ["C", "2i", 0.4199, 0.7537, 0.4286], ["C", "2i", 0.4302, 0.6279, 0.311], ["H", "2i", 0.021, 0.4005, 0.8806], ["H", "2i", 0.0821, 0.8996, 0.0852], ["H", "2i", 0.1683, 0.1682, 0.121], ["H", "2i", 0.2745, 0.6255, 0.6102], ["H", "2i", 0.2841, 0.4691, 0.1067], ["H", "2i", 0.2569, 0.1954, 0.8297], ["H", "2i", 0.4374, 0.4298, 0.6983], ["H", "2i", 0.4468, 0.019, 0.7003], ["H", "2i", 0.4611, 0.2022, 0.484], ["H", "2i", 0.5263, 0.6958, 0.8178], ["B", "2i", 0.4824, 0.8473, 0.0998], ["O", "2i", 0.3483, 0.2234, 0.9163], ["O", "2i", 0.4421, 0.9528, 0.2236], ["N", "2i", 0.072, 0.1521, 0.6733], ["N", "2i", 0.2415, 0.9552, 0.5532], ["Cl", "2i", 0.1384, 0.3248, 0.4119]], "relaxed_in": "r²SCAN+rVV10", "starting_structure": "a measured one from the Crystallography Open Database"}, "values": {"band_gap_eV": 1.89, "gap_type": "direct", "valence_top_at": "zone-boundary point k = (0.5, 0, −0.5)", "conduction_bottom_at": "zone-boundary point k = (0.5, 0, −0.5)", "least_direct_gap_eV": 1.89, "band_gap_with_spin_orbit_eV": 1.89}, "ground_state": {"method": "r²SCAN+rVV10", "program": "dft", "energy_above_hull_meV_per_atom": 270, "band_gap_eV": 1.29, "magnetic_order": "none"}, "notes_on_the_results": {"notes": ["The conduction bands are as low at the zone-boundary point k = (0.5, −0.5, 0), to within 0.01 eV.", "Spin–orbit coupling doesn't change the gap in r²SCAN on this structure, and so is taken not to change HSE06's.", "The remaining notes are on the crystal's structure and ground state.", "Its volume ends 7% smaller than in the measured structure from which it began. The calculation leaves out thermal and zero-point expansion."]}, "run_times": {"this_property": ["HSE06 single point with band energies (58 atoms, 24 k-points, bands at 4 k-points): 33 s on 32 vCPUs (AMD EPYC).", "r²SCAN single point, 2 runs (58 atoms): 12 s (24 k-points) and 19 s (80 k-points) on 16 vCPUs (AMD EPYC).", "r²SCAN single point with band energies, 2 runs (58 atoms, 24 k-points): 12 s (bands at 14 k-points) and 21 s (bands at 54 k-points) on 16 vCPUs (AMD EPYC).", "r²SCAN+SOC single point with band energies (58 atoms, 24 k-points, with a search for the band edges over many further k-points): 35 s on 16 vCPUs (AMD EPYC).", "Together these used 44 vCPU-minutes.", "Of these, the runs added for a study of the band edges with spin–orbit coupling (methods run: r²SCAN, r²SCAN+SOC) used 26 vCPU-minutes.", "A calculation may also rest on runs that weren't added for it."]}}